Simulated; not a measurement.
{"formula": "Ag3SnI2F6", "space_group": "C2/m", "property": "plasma frequency and Fermi velocity", "method": {"name": "r²SCAN", "program": "The DFT code and BoltzTraP2 26.3.1", "known_error": "In our tests on 28 metals, its plasma frequencies missed the measured ones by 13% in the median and were mostly too high, most of all in the magnets Fe and FeSn, at 1.7 and 2.6 times the measured."}, "notes": ["BoltzTraP2 interpolated the bands from 641 irreducible k-points. The sums over the Fermi surface are at 300 K, without spin–orbit coupling. The plasma frequency is Drude's, unscreened. All electrons are taken to have one mean free path λ, which isn't calculated. Correlations that make electrons heavier are left out.", "These are the figures of the magnetic order that is given, and can change much with that order.", "The remaining notes are on the crystal's structure and ground state.", "Without a U, r²SCAN can turn an insulating oxide or halide with moments into a metal.", "r²SCAN can give a metal moments that are too large, or that the real one lacks, and can choose the wrong order."], "caution": "The crystal's structure or ground state is in some doubt; see the notes after the results.", "structure": {"cell": {"a": 13.69, "b": 6.613, "c": 5.216, "beta": 89.09}, "sites": [["Ag", "2a", 0, 0, 0], ["Ag", "4f", 0.25, 0.25, 0.5], ["Sn", "2d", 0, 0.5, 0.5], ["I", "4i", 0.1948, 0, 0.1152], ["F", "4i", 0.3731, 0, 0.6873], ["F", "8j", 0.0549, 0.2844, 0.7197]], "relaxed_in": "r²SCAN", "starting_structure": "a calculated one from the Alexandria database"}, "values": {"plasma_frequency_eV": 1.36, "rms_fermi_velocity_1e5_m_per_s": 1.79, "resistivity_times_mean_free_path_1e-16_ohm_m2": 52.7, "lowest_plasma_frequency_eV": 0.94, "highest_plasma_frequency_eV": 1.66, "resistivity_times_mean_free_path_along_best_axis_1e-16_ohm_m2": 37.1, "resistivity_times_mean_free_path_along_worst_axis_1e-16_ohm_m2": 92.2, "spin_polarisation_of_current_percent": -16}, "ground_state": {"method": "r²SCAN", "program": "dft", "energy_above_hull_meV_per_atom": 22, "magnetic_order": "ferromagnetic", "kind_of_order_is_decided_in_this_method": false}, "notes_on_the_results": {"notes": ["The plasma frequency is 1.66 eV at 17° from c, 1.38 along b and 0.94 at 17° from the normal to the bc plane, with a root mean square of 1.36.", "The resistivity times λ is 37.1 × 10⁻¹⁶ Ω m² at 20° from c, 52.4 along b and 92.2 along [10−1], with a harmonic mean of 52.7.", "The mean plasma frequency is 0.88 eV for the majority spin and 1.03 eV for the minority spin, which add in squares. In these sums the two spins have 0.11 and 0.33 states per eV and atom, with root-mean-square velocities of 2.31 and 1.57 × 10⁵ m/s. With one relaxation time, the current's spin polarisation is 16%, in favour of the minority spin.", "The remaining notes are on the crystal's structure and ground state.", "The magnetic order is undecided, since a rougher run with opposed spins, which are slight within the atomic spheres, ended near or below parallel spins and wasn't followed up.", "The ground state's Fermi level lies about 0.4 eV below a gap of about 2.2 eV, with 1 hole between them for every 12 atoms."]}, "run_times": {"this_property": ["r²SCAN single point with band energies, 6 runs (12 atoms, 384 k-points, spin-polarised): from 44 s (bands at 321 k-points) to 79 s (bands at 320 k-points) on 16 vCPUs (Intel Xeon), summing to 6.0 min.", "BoltzTraP2, band interpolation and Boltzmann transport, 3 runs (12 atoms, 6 bands): from 3 s (641 irreducible k-points) to 5 s (243 irreducible k-points) on 4 vCPUs (AMD EPYC), summing to 13 s.", "Together these used 96 vCPU-minutes."]}}